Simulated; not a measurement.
{"formula": "ZrAu6Zn5", "space_group": "Cmmm", "property": "relaxed structure and formation energy", "method": {"name": "r²SCAN", "program": "our DFT code", "known_error": "On alloys and other crystals with few anions or none in our tests, it missed measured formation enthalpies by 0.05 eV per atom and volumes by 1.5% on average. Its competing phases and elements may have used any of our builds. Put on one zero, their energies agreed within 0.13 meV per atom in nine of ten, but about one magnetic run in fifty ended in another state."}, "notes": ["The values with spin–orbit coupling rest on a further run, with no atom moved. All the others leave it out. In our tests on six compounds, our DFT code and VASP differed by 0.01 eV per atom on average in the coupling's effect on the formation energy.", "The hull is built from a list of measured and predicted phases of these elements, in the same method. Most of those were relaxed by a learned potential and then loosely by DFT, which in a few left the potential's cell as it was.", "In our tests the cohesive energies of 22 transition metals missed by 0.4 eV per atom on average, and a compound carries its elements' errors in proportion.", "The states at the Fermi level are averaged over about 0.1 eV.", "A label such as Au1 counts that element's sites, in the structure's order.", "The formation energy is relative to ω-Zr (lower in r²SCAN than its usual form), fcc Au and hcp Zn.", "Our list of phases has no other structure of this formula, so none was compared."], "structure": {"cell": {"a": 4.535, "b": 13.521, "c": 6.449}, "sites": [["Zr", "2a", 0, 0, 0], ["Au", "4l", 0, 0.5, 0.2663], ["Au", "8n", 0, 0.1738, 0.2538], ["Zn", "2d", 0, 0, 0.5], ["Zn", "4i", 0, 0.3385, 0], ["Zn", "4j", 0, 0.3365, 0.5]], "relaxed_in": "r²SCAN", "before_relaxation": {"source": "a calculated one from the Alexandria database", "space_group": "P2/m", "cell": {"a": 4.604, "b": 6.48, "c": 7.203, "beta": 107.89}, "sites": [["Zr", "1a", 0, 0, 0], ["Au", "2j", 0.5, 0.266, 0], ["Au", "4o", 0.174, 0.2523, 0.348], ["Zn", "1b", 0, 0.5, 0], ["Zn", "2m", 0.3413, 0, 0.6802], ["Zn", "2n", 0.335, 0.5, 0.6731]]}}, "values": {"formation_energy_eV_per_atom": -0.281, "energy_above_hull_meV_per_atom": 44, "cohesive_energy_eV_per_atom": 3.08, "band_gap_eV": 0.0, "states_at_fermi_level_per_eV_per_atom": 0.28, "unenhanced_sommerfeld_coefficient_mJ_per_K2_per_mol_of_atoms": 0.66, "density_g_per_cm3": 13.44, "volume_Å3_per_atom": 16.48, "magnetic_order": "none", "formation_energy_with_spin_orbit_eV_per_atom": -0.292, "band_gap_with_spin_orbit_eV": 0.0, "states_at_fermi_level_with_spin_orbit_per_eV_per_atom": 0.29, "dimensions_of_bonding": 3, "is_polar": false, "nearest_neighbours_Å": {"Au–Zn": 2.68, "Zr–Au": 2.84}, "neighbours": {"Zr": "8 Au (4 at 2.84 and 4 at 2.86 Å) and 6 Zn (4 at 3.15 and 2 at 3.22 Å)", "Au1": "6 Zn (2 at 2.68, 2 at 2.72 and 2 at 2.78 Å), 2 Zr at 2.84 Å and 5 Au (1 at 3.01 and 4 at 3.27 Å)", "Au2": "7 Zn at 2.71 to 2.84 Å, 1 Zr at 2.86 Å and 6 Au (2 at 3.06, 1 at 3.18 and 3 at 3.27 Å)", "Zn1": "8 Au (4 at 2.72 and 4 at 2.84 Å), 4 Zn at 3.17 Å and 2 Zr at 3.22 Å", "Zn2": "8 Au (2 at 2.76, 2 at 2.78 and 4 at 2.80 Å), 2 Zr at 3.15 Å and 4 Zn (2 at 3.22 and 2 at 3.30 Å)", "Zn3": "8 Au (2 at 2.68, 2 at 2.71 and 4 at 2.77 Å) and 6 Zn (2 at 3.17, 2 at 3.22 and 2 at 3.26 Å)"}, "lowest_mixture_of_other_formulas": [{"formula": "AuZn", "space_group": "P2_13", "share_of_atoms": 0.583, "formation_energy_eV_per_atom": -0.232, "structure_is_by_analogy": true}, {"formula": "ZrAu2", "space_group": "I4/mmm", "share_of_atoms": 0.25, "formation_energy_eV_per_atom": -0.637, "structure_is_from": "the Materials Project"}, {"formula": "AuZn3", "space_group": "Pm-3n", "share_of_atoms": 0.167, "formation_energy_eV_per_atom": -0.18, "structure_is_from": "the Materials Project"}], "energy_above_that_mixture_meV_per_atom": 44}, "notes_on_the_results": {"notes": ["DFT reaches this structure both by itself and after a learned potential has taken the relaxation's first steps. No distortion of lower symmetry was looked for, except any that an order of spins or orbitals brings, so the crystal may be unstable against one.", "The crystal's relaxation began in space group P2/m with 12 atoms in the primitive cell, and ended within 0.03 Å of the higher symmetry of space group Cmmm.", "The AuZn in the mixture lies 10 meV per atom below a measured form, which is in space group Pm-3m (COD 1510322).", "No lower state came from starting with parallel or opposed spins."]}, "run_times": {"relaxation_and_ground_state": ["The learned potential PET-MAD, first guess at the structure, which DFT may not use (12 atoms): 20 s on 4 vCPUs (AMD EPYC).", "Our DFT code, r²SCAN single point, 8 runs (12 atoms): from 14 s (160 k-points, light settings) to 34 s (432 k-points) on 4 vCPUs (AMD EPYC), summing to 3.0 min.", "Our DFT code, r²SCAN single point, 4 runs (24 atoms, spin-polarised, light settings): from 19 s (80 k-points) to 31 s (96 k-points) on 16 vCPUs (AMD EPYC), summing to 94 s.", "Our DFT code, r²SCAN relaxation, 4 runs (12 atoms): from 9 s (192 k-points, 2 steps) to 30 s (192 k-points, 10 steps) on 16 vCPUs (AMD EPYC), summing to 69 s.", "Our DFT code, r²SCAN single point with band energies (12 atoms, 216 k-points, bands at 214 k-points): 12 s on 16 vCPUs (AMD EPYC).", "Our DFT code, r²SCAN single point with density of states (12 atoms, 135 k-points, 1,080-point k-mesh for the density of states): 12 s on 16 vCPUs (AMD EPYC).", "Our DFT code, r²SCAN+SOC single point with density of states (12 atoms, 135 k-points, 1,080-point k-mesh for the density of states): 57 s on 16 vCPUs (AMD EPYC).", "Together these used 78 vCPU-minutes."]}}